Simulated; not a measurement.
{"formula": "Rb2TlPaBr8", "space_group": "P2/m", "property": "Bader charges", "method": {"name": "r²SCAN+rVV10, with Bader's analysis of the density", "program": "our DFT code", "known_error": "In our tests on over 100 crystals, our DFT code's and VASP's mean charges of an element differed by 0.01 e in the median, and by about 0.3 e at most, in perchlorates, where our DFT code's match a calculation with all the electrons."}, "notes": ["Sites are numbered by element in the order of the structure's list, and are given only where an element's atoms differ by 0.05 e or more.", "A Bader charge is not an oxidation state: in a salt it's usually smaller, and in an alloy it also counts how the atoms share the space.", "Our own script averages the atoms' charges, and gives any maximum of the density on a bond between two like atoms of a non-metal or metalloid to those atoms.", "The values leave out spin–orbit coupling.", "The remaining notes are on the crystal's structure and ground state.", "Few compounds of Pa have been made, so a missing competing phase is likelier than usual.", "Where empty 5f levels set the gap, that in r²SCAN+rVV10 can be far narrower than a hybrid functional's, and we haven't tested it against measurement.", "With spin–orbit coupling a gap in r²SCAN+rVV10 is usually too narrow, so it needn't be nearer the real one than the gap without."], "caution": "The crystal's structure or ground state is in some doubt; see the notes after the results.", "structure": {"cell": {"a": 6.288, "b": 9.756, "c": 8.189, "beta": 88.74}, "sites": [["Rb", "2i", 0, 0.2411, 0], ["Tl", "1g", 0.5, 0, 0.5], ["Pa", "1h", 0.5, 0.5, 0.5], ["Br", "2m", 0.1408, 0, 0.2464], ["Br", "2n", 0.2827, 0.5, 0.2132], ["Br", "4o", 0.2459, 0.3005, 0.6224]], "relaxed_in": "r²SCAN+rVV10", "starting_structure": "a calculated one from the Alexandria database"}, "values": {"mean_charges_e": {"Rb": 0.86, "Tl": 0.72, "Pa": 2.43, "Br": -0.61}, "charges_of_unlike_sites_e": {"Br1": -0.77, "Br2": -0.6, "Br3": -0.53}, "mean_basin_volumes_Å3": {"Rb": 29.4, "Tl": 34.6, "Pa": 19.0, "Br": 42.2}}, "ground_state": {"method": "r²SCAN+rVV10", "program": "our DFT code", "energy_above_hull_meV_per_atom": 97, "magnetic_order": "none"}, "notes_on_the_results": {"notes": ["The basins leave out 10% of the cell, where the density is under 0.001 electrons per bohr³.", "The remaining notes are on the crystal's structure and ground state.", "The crystal's relaxation moved far from the starting structure."]}, "run_times": {"this_property": ["Our DFT code, r²SCAN+rVV10 single point with Bader charges (12 atoms, 72 k-points): 18 s on 16 vCPUs (Intel Xeon)."]}}